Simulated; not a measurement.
{"formula": "Ta2GaC", "space_group": "P6_3/mmc", "property": "Raman spectrum", "method": {"name": "harmonic modes at Γ, from force constants by perturbation theory in r²SCAN", "program": "The DFT code, with our own scripts for the modes and their symmetries", "known_error": "In our tests on 8 metals, half of 23 measured Raman lines were met within 2.1%, but three were 13 to 15% off."}, "notes": ["The lines' areas aren't calculated.", "The k-points can move a metal's low modes far: in our tests a denser mesh raised one by half in one metal, and made a large imaginary one real in another.", "The values leave out spin–orbit coupling."], "caution": "Some of these results are doubtful; see the notes after them.", "structure": {"cell": {"a": 3.105, "c": 13.572}, "sites": [["Ta", "4f", "1/3", "2/3", 0.5909], ["Ga", "2c", "1/3", "2/3", 0.25], ["C", "2a", 0, 0, 0]], "relaxed_in": "r²SCAN", "starting_structure": "a calculated one from the Materials Project"}, "values": {"lines_allowed_by_symmetry": 4, "strongest_line_cm-1": null, "strongest_line_percent_of_area": null, "strongest_line_efficiency_1e-9_per_cm_per_sr": null, "total_efficiency_1e-9_per_cm_per_sr": null, "lines": [{"frequency_cm-1": 96, "symmetry": "E2g", "kinetic_energy_and_motion": "Ga 83%, Ta 17%"}, {"frequency_cm-1": 128, "symmetry": "E1g", "kinetic_energy_and_motion": "Ta 100%"}, {"frequency_cm-1": 129, "symmetry": "E2g", "kinetic_energy_and_motion": "Ta 83%, Ga 17%"}, {"frequency_cm-1": 193, "symmetry": "A1g", "kinetic_energy_and_motion": "Ta 100%"}], "optical_modes_by_where_symmetry_allows_them": {"Raman": "A1g + E1g + 2E2g", "infrared": "2A2u + 2E1u", "neither Raman nor infrared": "2B1g + 2B2u + 2E2u"}}, "ground_state": {"method": "r²SCAN", "program": "dft", "energy_above_hull_meV_per_atom": 0, "magnetic_order": "none"}, "notes_on_the_results": {"notes": ["In r²SCAN the crystal has no gap, so any laser would be in resonance.", "A separate calculation of its harmonic spectrum, by frozen waves, found no imaginary mode at its own wavevectors."]}, "run_times": {"this_property": ["r²SCAN DFPT Γ-point phonons with their ground state (8 atoms, 1,024 k-points): 1.9 min on 16 vCPUs (AMD EPYC)."]}}